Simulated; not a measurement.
{"formula": "La2MnSnO6", "space_group": "R-3", "property": "phonon spectrum", "method": {"name": "harmonic phonons by finite displacements in r²SCAN+U", "program": "Our DFT code for the forces and phonopy 4.13 for the interpolation, with our own scripts for the force constants and sums", "known_error": "In our tests of r²SCAN, 11 of 136 crystals with a measured structure had an imaginary mode, and in 7 crystals whose lowest mode was at 20i to 73i cm⁻¹, VASP's lay within 9 cm⁻¹ of it."}, "notes": ["Its magnetic state has less symmetry than its space group, as has any distortion that comes with it, which can split modes, and where it makes two kinds of one named point, the softer is listed.", "The LO–TO splitting is from Born charges and ε∞ found by perturbation theory in our DFT code with PBEsol+U, on the crystal as relaxed in PBEsol+U, with a U of 3.9 eV on Mn, so the longitudinal modes and the highest frequency are less sure than the rest.", "The zone's boundary is listed only where a wave doubles the cell.", "A negative frequency is an imaginary one.", "Wavevectors q are in the reciprocal axes of the conventional cell.", "The values leave out spin–orbit coupling.", "The remaining notes are on the crystal's structure and ground state.", "In our tests on oxides of divalent Mn or Ni, the gap in r²SCAN with a U was mostly too narrow, by up to 1.8 eV.", "r²SCAN+U can choose the wrong magnetic order, or give one to a crystal that really has none."], "caution": "Some of these results are doubtful; see the notes after them.", "values": {"has_imaginary_modes": true, "most_imaginary_frequency_cm-1": -33, "most_imaginary_at": "q = (1/5, 1/5, 0)", "highest_frequency_cm-1": 649, "optical_frequencies_at_gamma_cm-1": [15, 17, 31, 74, 107, 108, 189, 189, 197, 198, 204, 245, 245, 261, 322, 337, 337, 358, 403, 403, 426, 468, 468, 545, 576, 576, 646], "frequencies_at_zone_boundary_cm-1": {"q = (1/2, 0, 1/2)": [25, 48, 48, 70, 84, 97, 104, 114, 128, 145, 181, 207, 219, 229, 233, 243, 278, 281, 321, 355, 362, 391, 477, 482, 498, 525, 532, 557, 639, 649], "q = (0, 1/2, 1)": [30, 45, 75, 90, 92, 117, 126, 137, 137, 158, 158, 186, 204, 214, 254, 258, 272, 299, 323, 373, 373, 385, 447, 479, 501, 548, 561, 577, 601, 638], "q = (0, 0, 3/2)": [54, 55, 73, 73, 87, 88, 165, 165, 177, 177, 183, 199, 222, 222, 233, 233, 304, 346, 368, 369, 378, 378, 418, 422, 515, 515, 541, 541, 635, 637]}, "dispersion_cm-1": {"(ζ, 0, 0)": {"ζ = 0": [0, 0, 0, 15, 17, 31, 74, 108, 153, 189, 189, 198, 201, 204, 245, 252, 261, 322, 337, 358, 403, 403, 426, 468, 468, 502, 546, 576, 629, 646], "ζ = 1/4*": [-32, -20, 49, 56, 68, 70, 90, 112, 140, 158, 179, 202, 206, 219, 240, 250, 264, 307, 335, 354, 375, 397, 452, 480, 488, 502, 543, 574, 632, 647], "ζ = 3/4*": [44, 61, 76, 78, 88, 97, 123, 137, 143, 167, 176, 204, 216, 226, 240, 253, 278, 317, 333, 360, 370, 390, 455, 458, 495, 515, 549, 564, 625, 643], "ζ = 3/2": [30, 45, 75, 90, 92, 117, 126, 137, 137, 158, 158, 186, 204, 214, 254, 258, 272, 299, 323, 373, 373, 385, 447, 479, 501, 548, 561, 577, 601, 638]}, "(ζ, ζ, 0)": {"ζ = 0": [0, 0, 0, 15, 17, 32, 74, 108, 149, 189, 189, 198, 201, 204, 245, 252, 261, 322, 337, 358, 403, 403, 426, 468, 468, 486, 545, 576, 628, 646], "ζ = 1/6*": [-47, 11, 50, 66, 72, 75, 98, 115, 138, 161, 167, 194, 216, 218, 239, 248, 267, 302, 333, 353, 372, 397, 456, 483, 492, 497, 541, 573, 633, 647], "ζ = 1/3*": [37, 42, 53, 81, 95, 100, 115, 125, 134, 156, 174, 194, 203, 228, 246, 257, 265, 282, 323, 358, 369, 390, 471, 481, 505, 535, 543, 562, 627, 643], "ζ = 1/2": [30, 45, 75, 90, 92, 117, 126, 137, 137, 158, 158, 186, 204, 214, 254, 258, 272, 299, 323, 373, 373, 385, 447, 479, 501, 548, 561, 577, 601, 638]}, "(0, 0, ζ)": {"ζ = 0": [0, 0, 0, 15, 17, 74, 107, 107, 163, 189, 189, 197, 198, 243, 245, 247, 322, 336, 337, 358, 363, 403, 403, 443, 468, 468, 576, 576, 610, 646], "ζ = 3/8*": [-25, -16, 37, 41, 49, 75, 118, 119, 159, 188, 188, 199, 199, 240, 245, 246, 321, 338, 339, 347, 378, 402, 403, 441, 472, 472, 573, 573, 612, 646], "ζ = 3/4*": [14, 23, 59, 61, 69, 95, 137, 139, 153, 185, 186, 204, 204, 229, 243, 244, 315, 341, 346, 347, 396, 398, 399, 436, 484, 484, 565, 565, 619, 645], "ζ = 3/2": [54, 55, 73, 73, 87, 88, 165, 165, 177, 177, 183, 199, 222, 222, 233, 233, 304, 346, 368, 369, 378, 378, 418, 422, 515, 515, 541, 541, 635, 637]}}, "density_of_states": {"bin_width_cm-1": 40, "percent_of_modes": [2, 10, 9, 9, 7, 8, 9, 3, 6, 8, 1, 5, 6, 6, 3, 4, 3], "percent_imaginary": 1.1}, "mean_frequency_cm-1": null, "zero_point_energy_meV_per_atom": null, "vibrational_entropy_J_per_K_mol_atoms": null, "isochoric_heat_capacity_J_per_K_mol_atoms": null}, "structure": {"cell": {"a": 5.813, "c": 13.836}, "sites": [["La", "6c", 0, 0, 0.2534], ["Mn", "3a", 0, 0, 0], ["Sn", "3b", 0, 0, 0.5], ["O", "18f", 0.0141, 0.4136, 0.2507]], "relaxed_in": "r²SCAN+U (U = 1.7 eV on Mn)", "starting_structure": "a calculated one from the Alexandria database"}, "ground_state": {"method": "r²SCAN+U", "program": "our DFT code", "energy_above_hull_meV_per_atom": 20, "magnetic_order": "antiferromagnetic"}, "notes_on_the_results": {"notes": ["The force constants are from frozen waves at 8 distinct wavevectors, on a superlattice that is at least 11 Å across. One more wave was calculated, where the interpolation was imaginary.", "There are imaginary modes at 1 of the 9 wavevectors that were calculated. The lowest calculated mode is 33i cm⁻¹ at q = (1/5, 1/5, 0). It has 57% of its kinetic energy on O and 40% on La. O moves furthest. So the crystal would distort at 0 K, unless zero-point motion prevents it. Heat can make such a structure stable, which harmonic phonons can't show. The interpolation between the waves goes down to 53i cm⁻¹, which may be its own error.", "At q = (1/5, 1/5, 0) it gave 50i, and a frozen wave 33i.", "The optical frequencies at Γ are without the shift of the longitudinal modes, which takes none above the highest.", "The sums over the modes don't count as values, since they need every mode to be real. With every imaginary mode, which is 1.1% of all, taken as a real one of the same size, the sums over the zone give a mean frequency of 287 cm⁻¹, a zero-point energy of 53.3 meV per atom, and at 298 K an entropy of 26.1 and a heat capacity of 20.6 J/(K·mol of atoms). The lowest gap in the spectrum runs from 577 to 601 cm⁻¹.", "The forces are those of its calculated antiferromagnetic order at 0 K.", "The dispersion's lines are in the reciprocal axes of the conventional cell, and run from Γ up to the wave that doubles the primitive cell. A point with * is interpolated, which is least sure for the lowest branches, and can make a real mode imaginary. At ζ = 0 the longitudinal modes have their shift for that direction. A mode with * that lies below the lowest calculated one may be the interpolation's own error. The moments make some equivalent directions unlike. Each line is only one of those, and its indices don't say which. Here the interpolation may well make the lowest modes too soft."]}, "run_times": {"this_property": ["Our DFT code, r²SCAN+U single point, 167 runs (spin-polarised): from 22 s (20 atoms, 90 k-points) to 3.9 min (100 atoms, 18 k-points) on 16 vCPUs (AMD EPYC), summing to 3.2 h.", "Our DFT code, PBEsol+U single point (20 atoms, 36 k-points, spin-polarised): 19 s on 4 vCPUs (AMD EPYC).", "Our DFT code, PBEsol+U single point (20 atoms, 150 k-points, spin-polarised): 15 s on 16 vCPUs (AMD EPYC).", "Our DFT code, PBEsol+U relaxation (20 atoms, 36 k-points, spin-polarised, 7 steps): 17 s on 16 vCPUs (AMD EPYC).", "Our DFT code, PBEsol+U single point with band energies, 2 runs (20 atoms, 150 k-points, spin-polarised): 14 s (bands at 7 k-points) and 35 s (bands at 130 k-points) on 16 vCPUs (AMD EPYC).", "Our DFT code, PBEsol+U DFPT permittivity and Born charges with their ground state (20 atoms, 60 k-points, further k-points of its own for the field's response, spin-polarised): 75 s on 16 vCPUs (AMD EPYC).", "phonopy, phonon spectrum and thermal properties from given force constants (10 atoms): 5 s on 4 vCPUs (AMD EPYC).", "phonopy, phonon density of states from given force constants (10 atoms): 3 s on 4 vCPUs (AMD EPYC).", "phonopy, phonon dispersion from given force constants (10 atoms): 2 s on 4 vCPUs (AMD EPYC).", "Together these used 51 vCPU-hours."]}}